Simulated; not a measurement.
{"formula": "SrAgSbTe3", "space_group": "P2_1/m", "property": "electronic permittivity and Born charges", "method": {"name": "HSE06 perturbation theory, with the ions held, on the structure from r²SCAN+rVV10", "program": "dft", "known_error": "In our tests of HSE06 on 19 crystals without moments, the electronic permittivity was typically 2% from the measured one, and at worst 35% too low."}, "notes": ["The indices and the reflectance, at normal incidence, hold well below the gap and above the vibrations, and the polarisability is by Clausius and Mossotti's relation. A single permittivity is a mean over directions, and the single index and the reflectance follow from the mean electronic permittivity. The principal indices are listed lowest first, and the birefringence is their spread.", "Tensors have x along a and y in the plane of a and b, and a Born tensor is that of the atom at its site's listed position, with a row for each direction of the field. An element's sites are numbered in the structure's order.", "The structure's stability wasn't tested in HSE06.", "The values leave out spin–orbit coupling.", "The remaining notes are on the crystal's structure and ground state.", "r²SCAN+rVV10 puts Cu's and Ag's filled d levels too high, so such a compound's gap is typically 0.6 to 1.1 eV too narrow, and can close.", "With spin–orbit coupling a gap in r²SCAN+rVV10 is usually too narrow, so it needn't be nearer the real one than the gap without."], "caution": "Some of these results are doubtful; see the notes after them.", "structure": {"cell": {"a": 8.946, "b": 4.425, "c": 9.771, "beta": 102.9}, "sites": [["Ag", "2e", 0.0739, 0.25, 0.0805], ["Sr", "2e", 0.1842, 0.25, 0.7567], ["Sb", "2e", 0.6702, 0.25, 0.6494], ["Te", "2e", 0.1037, 0.25, 0.383], ["Te", "2e", 0.5672, 0.25, 0.337], ["Te", "2e", 0.7433, 0.25, 0.9798]], "relaxed_in": "r²SCAN+rVV10", "starting_structure": "a calculated one from the Alexandria database"}, "values": {"electronic_permittivity": 12.3, "refractive_index": 3.5, "principal_refractive_indices": [3.157, 3.518, 3.8], "birefringence": 0.644, "reflectance_below_the_gap": 0.309, "electronic_polarisability_Å3_per_formula_unit": 35.5, "electronic_permittivity_tensor": [[10.7, 0, 1.1], [0, 14.4, 0], [1.1, 0, 11.6]], "born_charges_e": [{"site": "Ag", "mean": 0.88, "tensor": [[0.82, 0, 0.32], [0, 1.03, 0], [0.52, 0, 0.79]]}, {"site": "Sr", "mean": 3.3, "tensor": [[3.47, 0, -0.48], [0, 2.97, 0], [-0.61, 0, 3.45]]}, {"site": "Sb", "mean": 5.66, "tensor": [[3.71, 0, 1.89], [0, 8.15, 0], [1.39, 0, 5.14]]}, {"site": "Te1", "mean": -3.58, "tensor": [[-3.3, 0, -0.8], [0, -5.27, 0], [-0.73, 0, -2.17]]}, {"site": "Te2", "mean": -3.44, "tensor": [[-3.05, 0, -0.26], [0, -4.55, 0], [-0.01, 0, -2.72]]}, {"site": "Te3", "mean": -2.82, "tensor": [[-1.65, 0, -0.67], [0, -2.31, 0], [-0.56, 0, -4.48]]}]}, "ground_state": {"method": "r²SCAN+rVV10", "program": "dft", "energy_above_hull_meV_per_atom": 42, "magnetic_order": "none"}, "notes_on_the_results": {"notes": ["Those differ slightly, which adds to the error of any difference between the runs, and can by itself fail a check.", "The field's first k-mesh was too coarse, so HSE06's response is from a finer one.", "Where the gap without exact exchange is narrow or closed, as it is here, HSE06's electronic permittivity can be far off."]}, "run_times": {"this_property": ["HSE06 single point (12 atoms, 24 k-points): 33 s on 16 vCPUs (Intel Xeon).", "HSE06 DFPT permittivity and Born charges with their ground state (12 atoms, 24 k-points): 18 min on 32 vCPUs (Intel Xeon).", "r²SCAN DFPT permittivity and Born charges with their ground state (12 atoms, 24 k-points): 2.8 min on 16 vCPUs (Intel Xeon).", "r²SCAN DFPT permittivity and Born charges with their ground state (12 atoms, 72 k-points, further k-points of its own for the field's response): 3.0 min on 16 vCPUs (Intel Xeon).", "HSE06 DFPT permittivity and Born charges with their ground state (12 atoms, 80 k-points, further k-points of its own for the field's response): 13 min on 32 vCPUs (Intel Xeon).", "Together these used 18 vCPU-hours."]}}